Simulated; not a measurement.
{"material": "amorphous La₈₃Hf₁₇ oxide", "nominal_atomic_percent": {"Hf": 6.58, "La": 32.11, "O": 61.32}, "how_its_cells_were_made": "The learned potential PET-MAD-S 1.6 cooled 6 melts of about 100 atoms (starting temperature 3500 to 4400 K) at 83 to 260 K/ps, with its pressure corrected to DFT's, to 45% of their starting temperature, and then to 300 K in a few ps. VASP, in r²SCAN+rVV10 without spin, then relaxed each glass's atoms and volume at 0 K. Springs kept the hot anions from pairing. So fast a quench leaves more disorder than a real glass has, and the composition may really crystallise or unmix.", "cell": "Number 5 of 6. One cell's values scatter about the glass's.", "atoms_in_the_cell": {"Hf": 7, "La": 32, "O": 62}, "structure": {"method": "A learned potential's quench, last relaxed in r²SCAN+rVV10 by our DFT code.", "cubic_cell_side_angstrom": 11.784, "positions_angstrom": {"Hf": [[9.52, 1.63, 5.29], [5.01, 6.62, 0.92], [11.52, 2.58, 11.38], [3.92, 10.82, 7.74], [3.16, 7.71, 6.71], [3.41, 9.39, 1.16], [2.75, 7.33, 9.87]], "La": [[3.39, 2.64, 6.91], [8.03, 8.32, 1.09], [11.66, 11.45, 2.3], [6.54, 3.69, 0.31], [8.55, 7.71, 7.34], [11.73, 9.28, 8.12], [2.03, 11.38, 10.6], [0.59, 7.65, 4.32], [3.46, 1.94, 1.65], [9.24, 9.31, 4.22], [0.54, 5.24, 8.63], [8.89, 2.11, 2.13], [0.0, 8.5, 0.1], [6.18, 1.9, 4.78], [5.88, 8.67, 10.02], [1.86, 5.34, 1.25], [10.08, 5.14, 5.8], [5.87, 0.5, 10.37], [3.78, 5.22, 4.36], [0.31, 1.11, 7.61], [7.22, 5.24, 3.9], [2.97, 11.45, 4.5], [9.01, 2.64, 8.64], [8.92, 5.66, 10.38], [0.86, 2.96, 4.14], [9.49, 11.27, 10.81], [5.93, 5.27, 7.72], [7.87, 11.2, 7.32], [5.48, 8.56, 4.45], [3.28, 3.55, 10.27], [6.14, 11.2, 1.85], [10.28, 5.52, 2.02]], "O": [[10.53, 1.14, 0.61], [0.66, 7.59, 9.58], [10.13, 0.1, 6.46], [4.13, 9.88, 3.0], [4.71, 0.82, 3.3], [0.01, 3.77, 1.24], [10.0, 9.89, 1.09], [5.49, 6.59, 2.98], [7.49, 3.94, 9.73], [10.83, 1.41, 9.69], [10.83, 4.09, 10.18], [7.21, 9.52, 2.97], [4.47, 0.45, 6.3], [6.52, 3.31, 2.77], [0.34, 6.99, 1.9], [7.89, 1.83, 6.59], [4.99, 6.86, 6.18], [8.86, 4.03, 0.78], [2.24, 4.19, 5.66], [3.79, 9.61, 6.0], [3.7, 8.75, 8.51], [1.52, 10.17, 1.24], [2.87, 7.32, 4.68], [2.89, 6.23, 8.14], [10.21, 7.72, 5.64], [7.99, 0.7, 9.31], [3.12, 7.37, 1.4], [9.3, 9.7, 8.47], [5.4, 8.67, 0.71], [4.7, 3.57, 8.58], [10.08, 5.9, 8.13], [2.71, 9.07, 10.97], [9.85, 7.08, 0.15], [1.69, 1.34, 5.76], [1.65, 1.94, 11.44], [1.91, 5.53, 10.68], [5.8, 10.56, 8.5], [10.68, 2.88, 6.54], [8.74, 6.99, 3.13], [7.18, 7.0, 9.07], [2.65, 3.77, 2.86], [1.79, 0.95, 2.9], [3.75, 0.47, 9.2], [8.07, 0.7, 4.03], [11.54, 9.82, 3.94], [1.16, 7.92, 6.68], [1.76, 10.92, 8.03], [7.3, 10.18, 11.28], [4.53, 6.79, 10.62], [10.75, 1.44, 3.69], [4.26, 4.73, 0.74], [11.68, 10.34, 10.3], [11.61, 5.3, 4.1], [4.8, 2.24, 11.45], [9.01, 3.58, 4.25], [7.79, 5.64, 6.16], [5.28, 3.91, 5.63], [4.17, 11.24, 0.38], [6.93, 6.21, 0.36], [7.52, 9.28, 5.85], [1.63, 3.03, 8.53], [7.28, 1.14, 0.66]]}}, "density": {"method": "The volume that VASP's r²SCAN+rVV10 gave after the learned potential's quench.", "known_error": "It was 4% from the measured density (root mean square) in 45 oxide glasses and dense films.", "g_per_cm3": 6.79}, "thermal_conductivity": {"method": "Calculated by the harmonic theory of Allen and Feldman, in r²SCAN+rVV10 without spin, by our plane-wave PAW DFT code. That relaxed the cell's atoms again at its volume, to 0.003 eV/Å, and found its force constants by perturbation theory, at 500 eV and Γ. They were interpolated to 4×4×4 wavevectors, with the long-ranged forces of the Born charges. A mode's diffusivity sums its couplings to the others by the heat flux, and we gave that sum's delta function a Gaussian's standard deviation of 0.84 meV, which is four spacings of the lower half of the modes. The modes have Bose–Einstein statistics, and the structure is frozen at every temperature. Anharmonicity, the long free paths of sound waves, any electrons' heat and a film's interfaces are left out.", "known_error": "It usually reads low, and it failed its check on films. For about 55 bulk oxide glasses at room temperature, it gave a median 0.8 of the measured value, and 0.65 to 1.1 for eight in ten. About a quarter of those were measured as diffusivities, which we multiplied by our own heat capacities. For 19 oxide and nitride films the median was 0.8 too, but that range was 0.5 to 1.6, and it predicted the changes between one laboratory's films no better than assuming none. In–Zn and In–Ga–Zn oxides read 0.45 to 0.75, and no oxide of Hf or Zr could be checked. Other temperatures are nearly unchecked, and the cold values can be much lower still, as Si₃N₄'s was at 100 K.", "at_300_k_w_per_m_k": 0.743, "along_x_y_and_z_at_300_k_w_per_m_k": [0.771, 0.711, 0.748], "by_temperature_w_per_m_k": {"100 K": 0.446, "150 K": 0.575, "200 K": 0.657, "250 K": 0.709, "300 K": 0.743, "400 K": 0.783, "500 K": 0.804, "600 K": 0.815}}, "dielectric_response": {"method": "Perturbation theory in r²SCAN+rVV10 by our DFT code, on a shifted 2×2×2 mesh, with the ions' part from the harmonic modes at Γ. One soft mode can dominate that part in a cell.", "known_error": "These weren't themselves checked against measurements. In 356 oxide cells both constants were a median 2% above those of a method in VASP, whose static constant erred by about 25% against measured oxides. That one was 1.6 to 1.8 times too high for five of nine films with much La or Zr, and only 0.4 to 0.6 of the four highest measured constants, those of Nb₂O₅, SrTa₂O₆, LaLuO₃ and a bismuth borate.", "electronic_dielectric_constant": 4.31, "static_dielectric_constant": 25.9, "mean_born_charges_e": {"Hf": 4.78, "La": 4.1, "O": -2.65}}, "notes_on_the_results": {"remarks": ["2 of the 6 melts showed Bragg peaks at first, and ended amorphous only when cooled again, faster."]}, "run_times": ["r²SCAN+rVV10 relaxation, perturbation theory with a field and Allen–Feldman sums in our DFT code (101 atoms): 988 s on 16 vCPUs (AMD EPYC)."]}